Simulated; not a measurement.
{"formula": "CaMg15In4", "space_group": "P4/mmm", "property": "relaxed structure and formation energy", "method": {"name": "r²SCAN", "program": "dft", "known_error": "On alloys and other crystals with few anions or none in our tests, it missed measured formation enthalpies by 0.05 eV per atom and volumes by 1.5% on average. Its competing phases and elements may have used any of our builds. Put on one zero, their energies agreed within 0.13 meV per atom in nine of ten, but about one magnetic run in fifty ended in another state."}, "notes": ["A learned potential took the relaxation's first steps, and DFT finished it. No distortion of lower symmetry was looked for, except any that an order of spins or orbitals brings, so the crystal may be unstable against one.", "The hull is built from a list of measured and predicted phases of these elements, in the same method. Most of those were relaxed by a learned potential and then loosely by DFT, which in a few left the potential's cell as it was.", "The states at the Fermi level are averaged over about 0.1 eV.", "A label such as Mg1 counts that element's sites, in the structure's order.", "The formation energy is relative to fcc Ca, hcp Mg and tetragonal In.", "Our list of phases has no other structure of this formula, so none was compared."], "structure": {"cell": {"a": 4.553, "c": 22.287}, "sites": [["Ca", "1a", 0, 0, 0], ["Mg", "1c", 0.5, 0.5, 0], ["Mg", "2e", 0, 0.5, 0.5], ["Mg", "2h", 0.5, 0.5, 0.2093], ["Mg", "2h", 0.5, 0.5, 0.4024], ["Mg", "4i", 0, 0.5, 0.1112], ["Mg", "4i", 0, 0.5, 0.3049], ["In", "2g", 0, 0, 0.2055], ["In", "2g", 0, 0, 0.4022]], "relaxed_in": "r²SCAN", "before_relaxation": {"source": "a calculated one from the Alexandria database", "space_group": "P4/mmm", "cell": {"a": 4.639, "c": 21.938}, "sites": [["Ca", "1a", 0, 0, 0], ["Mg", "1c", 0.5, 0.5, 0], ["Mg", "2e", 0, 0.5, 0.5], ["Mg", "2h", 0.5, 0.5, 0.2065], ["Mg", "2h", 0.5, 0.5, 0.4014], ["Mg", "4i", 0, 0.5, 0.1086], ["Mg", "4i", 0, 0.5, 0.3029], ["In", "2g", 0, 0, 0.2048], ["In", "2g", 0, 0, 0.4017]]}}, "values": {"formation_energy_eV_per_atom": -0.086, "energy_above_hull_meV_per_atom": 47, "cohesive_energy_eV_per_atom": 1.95, "band_gap_eV": 0.0, "states_at_fermi_level_per_eV_per_atom": 0.45, "unenhanced_sommerfeld_coefficient_mJ_per_K2_per_mol_of_atoms": 1.05, "density_g_per_cm3": 3.1, "volume_Å3_per_atom": 23.1, "magnetic_order": "none", "dimensions_of_bonding": 3, "is_polar": false, "nearest_neighbours_Å": {"Mg–In": 3.1, "Mg–Mg": 3.12, "Ca–Mg": 3.22}, "neighbours": {"Ca": "12 Mg (4 at 3.22 and 8 at 3.37 Å) [cuboctahedron]", "Mg1": "4 Ca at 3.22 Å and 8 Mg at 3.37 Å [cuboctahedron]", "Mg2 and Mg6": "8 Mg at 3.12 to 3.22 Å and 4 In at 3.14 to 3.18 Å [cuboctahedron]", "Mg3 and Mg4": "8 Mg at 3.12 to 3.16 Å and 4 In at 3.22 Å [cuboctahedron]", "Mg5": "2 In at 3.10 Å, 8 Mg (2 at 3.16, 4 at 3.22 and 2 at 3.37 Å) and 2 Ca at 3.37 Å [cuboctahedron]", "In1 and In2": "12 Mg at 3.10 to 3.22 Å [cuboctahedron]"}, "lowest_mixture_of_other_formulas": [{"formula": "Mg", "share_of_atoms": 0.45}, {"formula": "Mg3In", "space_group": "Pm-3m", "share_of_atoms": 0.4, "formation_energy_eV_per_atom": -0.111, "structure_is_from": "the Materials Project"}, {"formula": "CaIn2", "space_group": "P6_3/mmc", "share_of_atoms": 0.15, "formation_energy_eV_per_atom": -0.594, "structure_is_from": "the Materials Project"}], "energy_above_that_mixture_meV_per_atom": 47}, "notes_on_the_results": {"notes": ["No moments survive from a start with parallel spins."]}, "run_times": {"relaxation_and_ground_state": ["The learned potential PET-MAD, first guess at the structure, which DFT may not use (20 atoms): 14 s on 4 vCPUs (AMD EPYC).", "r²SCAN single point, 3 runs (20 atoms): from 16 s (64 k-points, light settings) to 51 s (25 k-points, spin-polarised) on 4 vCPUs (Intel Xeon), summing to 1.7 min.", "r²SCAN single point (20 atoms, 484 k-points): 31 s on 16 vCPUs (Intel Xeon).", "r²SCAN relaxation (20 atoms, 98 k-points, 4 steps): 43 s on 16 vCPUs (Intel Xeon).", "r²SCAN single point with band energies (20 atoms, 98 k-points, bands at 75 k-points): 11 s on 16 vCPUs (AMD EPYC).", "Together these used 30 vCPU-minutes."]}}